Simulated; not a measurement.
{"formula": "Pd3Ag2S", "space_group": "P4_132", "property": "surface energy and work function", "of": {"face": "(1 0 0)", "termination": "PdAg, with PdS at 0.49 Å beneath it as cut"}, "method": {"name": "r²SCAN on a slab", "program": "dft", "known_error": "In our r²SCAN tests, work functions were 0.2 eV too low on average and up to 0.7 (37 faces of 16 crystals), and five elements' mean surface energies within 21% of measurement; compounds' are untested."}, "notes": ["The surface stress is rough: in our test on one face of a metal, it went from 0.8 to 1.9 N/m with the mesh and the thickness.", "The cut breaks 26.4 Pd–Ag (2.97 to 3.07 Å), 7.5 Pd–Pd (3.00 Å), 7.5 Pd–S (2.30 Å) and 3.8 Ag–Ag (2.75 Å) bonds per nm², for the two new faces together.", "The slab is bare and stoichiometric. A learned potential (PET-OMat) chose its cut and starting positions, from which r²SCAN relaxed it. A reconstruction may have been missed, and no other thickness was tried."], "values": {"surface_energy_J_per_m2": 0.98, "work_function_eV": 4.83, "tensile_surface_stress_averaged_over_directions_N_per_m": 1.1, "outer_atoms_move_out_from_slab_middle_A": {"Ag": -0.32, "Pd": -0.39}}, "structure": {"cell": {"a": 7.284}, "sites": [["Pd", "12d", 0.125, 0.1946, 0.4446], ["Ag", "8c", 0.0586, 0.0586, 0.0586], ["S", "4a", 0.375, 0.375, 0.375]], "relaxed_in": "r²SCAN", "starting_structure": "a calculated one from the Materials Cloud three-dimensional crystals database, as copied in the data set Massive Atomic Diversity", "slab": {"atoms": 48, "thickness_A": 14.6, "surface_cell": {"a": 7.28, "b": 7.28, "gamma": 90.0}}}, "ground_state": {"method": "r²SCAN", "program": "dft", "energy_above_hull_meV_per_atom": 0, "magnetic_order": "none"}, "run_times": {"this_property": ["The learned potential PET-OMat, first guess at the structure, which DFT may not use (24 atoms): 8 s on 4 vCPUs (Intel Xeon).", "The learned potential PET-OMat, screening and relaxations of candidate slabs, 4 runs: from 84 s (at most 122 atoms, 2 faces) to 2.2 min (at most 112 atoms, 5 faces) on 16 vCPUs, summing to 7.0 min.", "r²SCAN relaxation in a fixed cell, 3 runs (48 atoms, cell with vacuum): from 62 s (20 k-points, 4 steps) to 96 s (20 k-points, 5 steps) on 16 vCPUs (AMD EPYC), summing to 4.0 min.", "r²SCAN single point, 3 runs (48 atoms, cell with vacuum): from 95 s (48 k-points) to 1.8 min (64 k-points) on 16 vCPUs (AMD EPYC), summing to 5.1 min.", "r²SCAN single point, 6 runs: from 3.2 min (24 atoms, 576 k-points) to 8.8 min (24 atoms, 624 k-points) on 4 vCPUs, summing to 33 min.", "r²SCAN relaxation in a fixed cell, 2 runs (cell with vacuum): 85 s (48 atoms, 20 k-points, 4 steps) and 2.9 min (72 atoms, 16 k-points, 5 steps) on 16 vCPUs.", "r²SCAN relaxation in a fixed cell (72 atoms, 16 k-points, cell with vacuum, 4 steps): 6 s on one H100 GPU.", "Together these used 7.6 vCPU-hours and 6 s of an H100.", "These runs were for 6 cuts of its faces together."]}}